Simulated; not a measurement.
{"formula": "ScVPt2Sn2", "space_group": "Pmn2_1", "property": "Bader charges", "method": {"name": "r²SCAN, with Bader's analysis of the density", "program": "our DFT code", "known_error": "In our tests on over 100 crystals, our DFT code's and VASP's mean charges of an element differed by 0.01 e in the median, and by about 0.3 e at most, in perchlorates, where our DFT code's match a calculation with all the electrons."}, "notes": ["Sites are numbered by element in the order of the structure's list, and are given only where an element's atoms differ by 0.05 e or more.", "A Bader charge is not an oxidation state: in a salt it's usually smaller, and in an alloy it also counts how the atoms share the space.", "Our own script averages the atoms' charges, and gives any maximum of the density on a bond between two like atoms of a non-metal or metalloid to those atoms.", "The values leave out spin–orbit coupling.", "The remaining notes are on the crystal's structure and ground state.", "In an intermetallic compound, boride, carbide or silicide of a transition metal, the gap in r²SCAN can be too wide as well as too narrow.", "r²SCAN can choose the wrong magnetic order, or give one to a crystal that really has none."], "caution": "The crystal's structure or ground state is in some doubt; see the notes after the results.", "values": {"mean_charges_e": {"Sc": 1.64, "V": 1.25, "Pt": -1.79, "Sn": 0.34}, "charges_of_unlike_sites_e": {"Pt1": -1.74, "Pt2": -1.84, "Sn1": 0.27, "Sn2": 0.42}, "mean_basin_volumes_Å3": {"Sc": 11.2, "V": 12.0, "Pt": 26.9, "Sn": 22.3}}, "structure": {"cell": {"a": 4.424, "b": 8.802, "c": 6.247}, "sites": [["Sc", "2a", 0, 0.1239, 0], ["V", "2a", 0, 0.625, 0.0097], ["Pt", "2a", 0, 0.3842, 0.2646], ["Pt", "2a", 0, 0.8624, 0.2436], ["Sn", "2a", 0, 0.1262, 0.4949], ["Sn", "2a", 0, 0.624, 0.5198]], "relaxed_in": "r²SCAN", "starting_structure": "a calculated one from the Open Quantum Materials Database"}, "ground_state": {"method": "r²SCAN", "program": "our DFT code", "energy_above_hull_meV_per_atom": 0, "magnetic_order": "antiferromagnetic"}, "notes_on_the_results": {"notes": ["The remaining notes are on the crystal's structure and ground state.", "In its magnetic order, a distortion shifts atoms by up to 0.01 Å, which is averaged out in the structure that is given.", "The ground state's band edges weren't searched for again with spin–orbit coupling, so its gap with that may be too wide."]}, "run_times": {"this_property": ["Our DFT code, r²SCAN single point with Bader charges (24 atoms, 72 k-points, spin-polarised): 2.2 min on 16 vCPUs (AMD EPYC)."]}}